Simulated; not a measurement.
{"formula": "IrGe", "space_group": "Pnma", "property": "core-level shift in X-ray photoemission", "of": {"line": "Ge 3d", "reference": "germanium, in space group 227"}, "method": {"name": "r²SCAN without spin–orbit coupling, with a core electron lifted to the Fermi level on one atom in a supercell of 32 atoms, and the valence electrons relaxed (ΔSCF). Our own script subtracts the reference crystal's result", "program": "VASP 6.6.1, with our DFT code and pydefect 0.10.1 for a charged supercell's images", "known_error": "In our tests on 43 lines of metals it missed the measured shifts by 0.3 eV on average, and Pd's and Pt's in intermetallics were about 0.6 too high."}, "notes": ["The reference is counted from its valence band's top, so the shift is higher than it would be from its Fermi level, by up to its gap. The reference's hole is corrected for its periodic images, and that is subtracted with it.", "A positive shift is a higher binding energy than the reference's. The initial-state part is from the level's depth in the ground state, and the screening part is positive where the hole is screened less well than in the reference. Satellites, vibrations and surfaces are left out.", "The level's depth is from the crystal's own cell, and the screening part from two runs of the supercell with the same settings, with the hole and without. There the hole's atom is a species of its own, and the others may have softer PAW files.", "The reference was calculated at its measured structure."], "caution": "The crystal's structure or ground state is in some doubt; see the notes after the results.", "structure": {"cell": {"a": 5.569, "b": 3.577, "c": 6.278}, "sites": [["Ir", "4c", 0.0013, 0.25, 0.2094], ["Ge", "4c", 0.1935, 0.25, 0.5785]], "relaxed_in": "r²SCAN", "starting_structure": "a measured one from the Crystallography Open Database"}, "values": {"binding_energy_from_the_fermi_level_eV": 28.78, "binding_energy_shift_eV": -0.58, "initial_state_part_eV": -0.31, "screening_part_eV": -0.28, "counted_from": "the Fermi level", "reference_counted_from": "the valence band's top"}, "ground_state": {"method": "r²SCAN", "program": "our DFT code", "energy_above_hull_meV_per_atom": 0, "magnetic_order": "none"}, "notes_on_the_results": {"notes": ["The remaining notes are on the crystal's structure and ground state.", "Learned potentials relaxed some other structures of this formula and put them higher, and DFT didn't calculate them, so one may still be lower."]}, "run_times": {"this_property": ["Our DFT code, r²SCAN DFPT permittivity and Born charges with their ground state (2 atoms, 9×9×9 k-mesh, 9×9×9 k-mesh for the density and further k-points of its own for the field's response): 6 s on 4 vCPUs (AMD EPYC).", "pydefect, image-charge correction: 3 s on 4 vCPUs (AMD EPYC).", "Its runs, timed or not, include those on its reference."]}}